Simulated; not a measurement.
{"formula": "CaGaAlSe4", "space_group": "P4/nbm", "property": "electric field gradients and quadrupole couplings", "method": {"name": "r²SCAN+rVV10", "program": "dft", "known_error": "In our tests on 74 crystals, 83 quadrupole couplings of various elements lay typically 10% from the measured ones, and within 25% four times in five, though small ones can be far off."}, "notes": ["The gradients are for atoms at rest. Vzz is the tensor's principal value of largest size. A coupling is the size of eQVzz/h, for the isotope's tabulated quadrupole moment Q (Stone, IAEA, INDC(NDS)-0833, 2021).", "The remaining notes are on the crystal's structure and ground state.", "The gap in r²SCAN+rVV10 is typically 20 to 30% too narrow, by our tests."], "structure": {"origin_choice": 2, "cell": {"a": 7.474, "c": 6.202}, "sites": [["Ca", "2a", 0.25, 0.25, 0], ["Ga", "2c", 0.75, 0.25, 0], ["Al", "2d", 0.75, 0.25, 0.5], ["Se", "8m", 0.0757, 0.9243, 0.249]], "relaxed_in": "r²SCAN+rVV10", "starting_structure": "a calculated one, made by putting other elements into a structure from the Materials Project or the Crystallography Open Database and relaxing it with the learned potential PET-OMat"}, "values": {"sites": {"Ca": {"Vzz_1e21_V_per_m2": 0.81, "asymmetry": 0.0, "isotope": "43Ca", "quadrupole_coupling_size_MHz": 0.8, "highest_NQR_line_MHz": 0.171}, "Ga": {"Vzz_1e21_V_per_m2": -1.35, "asymmetry": 0.0, "isotope": "69Ga", "quadrupole_coupling_size_MHz": 5.56, "highest_NQR_line_MHz": 2.78}, "Al": {"Vzz_1e21_V_per_m2": -0.65, "asymmetry": 0.0, "Vzz_axis": "along c", "isotope": "27Al", "quadrupole_coupling_size_MHz": 2.32, "highest_NQR_line_MHz": 0.695}, "Se": {"Vzz_1e21_V_per_m2": -16.6, "asymmetry": 0.71}}}, "ground_state": {"method": "r²SCAN+rVV10", "program": "dft", "energy_above_hull_meV_per_atom": 13, "magnetic_order": "none"}, "notes_on_the_results": {"notes": ["By Löwdin's projections, Al's p orbital along the axis of Vzz holds 0.53 electrons, and the two across it 0.54 each on average. These counts move charge from anions to cations, so they compare only between sites with like neighbours, and to about 0.03 electron. In our tests an imbalance of under 0.2 electron followed the gradient poorly."]}, "run_times": {"this_property": ["r²SCAN+rVV10 single point with electric field gradients (14 atoms, 108 k-points): 21 s on 4 vCPUs (AMD EPYC).", "r²SCAN+rVV10 single point (14 atoms, 108 k-points): 28 s on 4 vCPUs (AMD EPYC).", "Together these used 3.3 vCPU-minutes."]}}